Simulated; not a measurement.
{"formula": "CsGdTe2", "space_group": "R-3m", "property": "relaxed structure and formation energy", "method": {"name": "r²SCAN+rVV10", "program": "dft"}, "notes": ["A learned potential took the relaxation's first steps, and DFT finished it. No distortion of lower symmetry was looked for, except any that an order of spins or orbitals brings, so the crystal may be unstable against one.", "The values with spin–orbit coupling rest on a further run, with no atom moved and the spins started along c. All the others leave it out.", "The hull is built from a list of measured and predicted phases of these elements, in the same method. Most of those were relaxed by a learned potential and then loosely by DFT, which in a few left the potential's cell as it was.", "The formation energy is relative to bcc Cs, ferromagnetic hcp Gd and trigonal Te.", "Its gap is called direct or indirect in the zone of the magnetic cell, which is twice as large as the crystal's primitive cell and folds its bands.", "The gap in r²SCAN+rVV10 is typically 20 to 30% too narrow, by our tests.", "With spin–orbit coupling a gap in r²SCAN+rVV10 is usually too narrow, so it needn't be nearer the real one than the gap without.", "r²SCAN+rVV10 can choose the wrong magnetic order, or give one to a crystal that really has none."], "caution": "Some of these results are doubtful; see the notes after them.", "structure": {"cell": {"a": 4.541, "c": 26.573}, "sites": [["Cs", "3a", 0, 0, 0], ["Gd", "3b", 0, 0, 0.5], ["Te", "6c", 0, 0, 0.2309]], "relaxed_in": "r²SCAN+rVV10", "before_relaxation": {"source": "a calculated one from the Alexandria database", "space_group": "R-3m", "cell": {"a": 4.604, "c": 26.744}, "sites": [["Cs", "3a", 0, 0, 0], ["Gd", "3b", 0, 0, 0.5], ["Te", "6c", 0, 0, 0.2302]]}}, "values": {"formation_energy_eV_per_atom": -1.646, "energy_above_hull_meV_per_atom": 0, "cohesive_energy_eV_per_atom": 4.16, "band_gap_eV": 1.59, "gap_is_direct": false, "least_direct_gap_eV": 1.69, "density_g_per_cm3": 5.73, "volume_Å3_per_atom": 39.54, "magnetic_order": "antiferromagnetic", "kind_of_order_is_decided_in_this_method": true, "net_moment_μB_per_formula_unit": 0.0, "formation_energy_with_spin_orbit_eV_per_atom": -1.64, "band_gap_with_spin_orbit_eV": 1.32, "dimensions_of_bonding": 3, "is_polar": false, "nearest_neighbours_Å": {"Gd–Te": 3.13, "Cs–Te": 3.78}, "neighbours": {"Cs": "6 Te at 3.78 Å", "Gd": "6 Te at 3.13 Å [GdTe₆ octahedron, angles 87 to 93°]", "Te": "3 Gd at 3.13 Å and 3 Cs at 3.78 Å"}, "lowest_mixture_of_other_formulas": [{"formula": "CsGd3Te5", "space_group": "Pnma", "share_of_atoms": 0.75, "formation_energy_eV_per_atom": -1.655, "structure_is_by_analogy": true}, {"formula": "Cs2Te", "space_group": "Pnma", "share_of_atoms": 0.25, "formation_energy_eV_per_atom": -1.257, "structure_is_from": "the Materials Project"}], "energy_above_that_mixture_meV_per_atom": -90}, "notes_on_the_results": {"notes": ["Through its 6 Te, Gd shares edges with 6 Gd. That count leaves out Cs.", "Another structure of this formula, one built by analogy with a form of CsGdS₂, in space group P6_3/mmc, lies 1 meV per atom below the crystal, which counts as a tie, and has nearly the same volume.", "The relaxed crystal is itself among the listed phases, one built by analogy with a form of CsNdTe₂."], "on_the_method": {"known_error": "On compounds with a large volume per atom in our tests, it missed measured formation enthalpies by 0.06 eV per atom and volumes by 1.7% on average. Its competing phases and elements may have used any of our builds. Put on one zero, their energies agreed within 0.13 meV per atom in nine of ten, but about one magnetic run in fifty ended in another state."}}, "run_times": {"relaxation_and_ground_state": ["The learned potential PET-OMat, first guess at the structure, which DFT may not use (4 atoms): 13 s on 4 vCPUs (AMD EPYC).", "r²SCAN+rVV10 single point, 7 runs (spin-polarised): from 6 s (4 atoms, 50 k-points, light settings) to 20 s (8 atoms, 64 k-points, light settings) on 4 vCPUs (Intel Xeon), summing to 82 s.", "r²SCAN+rVV10 relaxation (4 atoms, 50 k-points, spin-polarised, 6 steps): 16 s on 4 vCPUs (Intel Xeon).", "r²SCAN+rVV10 relaxation, 2 runs (spin-polarised, 5 steps): 12 s (4 atoms, 256 k-points) and 24 s (8 atoms, 128 k-points) on 16 vCPUs (AMD EPYC).", "r²SCAN+rVV10 single point with band energies, 2 runs (8 atoms, 128 k-points, spin-polarised): 9 s (bands at 25 k-points) and 18 s (bands at 85 k-points) on 16 vCPUs (AMD EPYC).", "r²SCAN+rVV10 single point with band energies (8 atoms, 25 k-points, bands at 11 k-points, spin-polarised): 27 s on 4 vCPUs (Intel Xeon).", "r²SCAN+rVV10+SOC single point with band energies, 2 runs (8 atoms, 25 k-points): 14 s (bands at 11 k-points) and 18 s (with a search for the band edges over many further k-points) on 16 vCPUs (AMD EPYC).", "Together these used 35 vCPU-minutes."]}}